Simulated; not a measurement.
{"material": "Fm-3m VN(100) on P4₁2₁2 Ti₅Si₄(001)", "family": "joints between two conductors", "design": {"substrate": "Ti5Si4", "film": "VN", "fit": 1}, "method": "One abrupt interface between two stoichiometric slabs in vacuum, at 0 K, with the film strained to the substrate. Indices are on the axes of each space group's standard setting. Each crystal was relaxed beforehand in r²SCAN+rVV10 in VASP. The learned potential PET-MAD ranked its faces and endings, and with D3 chose the arrangement, and but for magnetic metals and some other magnets set the film's thinning and inner displacements and each slab's far face, which DFT holds as they are. r²SCAN+rVV10 in our DFT code (PAW, 480 eV, dipole correction) relaxed up to 6 Å on each side of the interface, and the same atoms of each slab alone, for up to three pairs of endings. The values are those of the pair with the highest work of separation less the cost of its two cuts, which is the potential's less what the bare slabs gain in DFT.", "check_against_measurements": {"summary": "The works were compared with published values for 30 pairs. The 6 pairs of solid elements, whose values rest on estimated surface energies, were 0.27 J/m² off (root mean square), but the 24 of a metal on a carbide, nitride or boride, mostly measured as liquid drops and then raised by 28% (the median by which the solid metals' calculated surface energies exceed their liquids' measured surface tensions), were 1.3 J/m² too high on average, and their differences hardly beat predicting none (1.15 against 1.26 J/m²). The work functions of 41 faces, nearly all of elements, were 0.31 eV off, and 0.11 eV too low on average. Works between other compounds, and the distance, are unchecked. About a fifth of the library was added after this comparison: most of its magnets, ordered alloys and semimetals, every crystal of over 24 atoms, and those with Pr, Nd or a noble gas.", "properties": {"work of separation": {"bar": "missed, with an error in a change of 1.18 J/m², against a bar of 0.45 and 1.44 for predicting no change", "least_change_taken_as_resolved": "1.45 J/m²"}, "contact potential": {"bar": "missed, with an error in a change of 0.41 eV, against a bar of 0.30 and 0.82 for predicting no change", "least_change_taken_as_resolved": "0.45 eV"}}}, "warnings": ["VN is taken to have no magnetic order, and so has no spin here, whether or not r²SCAN would give it a moment.", "Only those faces of Ti₅Si₄ that have small cells were tried, so it may have one of lower energy.", "Nothing tests how far the two crystals would react in time, or whether this interface could be grown. Other faces, endings or oxygen contents can give very different values."], "substrate": {"formula": "Ti5Si4", "space_group": "P4_12_12", "lattice_lengths_A": [6.679, 6.679, 12.144], "face": "(001)", "cells_in_the_ending": 1, "outer_planes_before_relaxing": "Ti, Ti at 0.4 Å, Si₂ at 0.9 Å, Ti₂ at 1.5 Å", "on_the_relaxed_bare_face": "each element's outermost atom lies at a depth of 0.0 Å for Ti and 0.4 Å for Si", "bare_work_function_eV": 3.6}, "film": {"formula": "VN", "space_group": "Fm-3m", "lattice_lengths_A": [4.099, 4.099, 4.099], "face": "(100)", "cells_in_the_ending": 1, "outer_planes_before_relaxing": "VN, VN at 2.0 Å", "on_the_relaxed_bare_face": "each element's outermost atom lies at a depth of 0.0 Å for N and 0.3 Å for V", "note": "The lattice lengths are the unstrained crystal's, and the bare levels the strained film's.", "bare_work_function_eV": 3.52}, "fit": "5 cells of VN(100) on 1 of Ti₅Si₄(001), with [031] along [100], in 44.6 Å² and 96 atoms; the film is strained by +3.0% and +3.0% in the plane and −1.4% along its normal", "values": {"work_of_separation_J_per_m2": 3.01, "shortest_distance_across_A": 1.85, "contact_potential_eV": -0.08}, "standard_errors": {"work_of_separation_J_per_m2": 0.02, "contact_potential_eV": 0.21, "shortest_distance_across_A": 0.05}, "definitions": {"work_of_separation_J_per_m2": "The energy to part the interface into two relaxed slabs, with the film still strained.", "shortest_distance_across_A": "The shortest distance between an atom of the substrate and one of the film.", "contact_potential_eV": "The film's work function less the substrate's, on the bare faces that join.", "standard_errors": "Rough allowances for tied endings, a field in a slab, charge in r²SCAN's bands or a semimetal's gap on the k-mesh. They aren't statistical, and leave out the method's own error."}, "search": ["the learned potential PET-MAD, with D3's dispersion, relaxed 48 placings of 3 pairs of endings, and has a work of separation of 3.25 J/m² for this one", "Ti₅Si₄ ends, before relaxing and in one cell of its face, in Ti, Ti at 0.4 Å, Si₂ at 0.9 Å, Ti₂ at 1.5 Å", "VN ends, before relaxing and in one cell of its face, in VN, VN at 2.0 Å"], "other_endings": ["in the same DFT with Ti₅Si₄ ending in Si, Ti at 0.4 Å, Ti at 0.8 Å, Ti at 1.2 Å (the cut goes through a plane of Si₂, and leaves it partly filled, with Si), which ranks 0.11 J/m² behind: contact potential −0.51 eV and work of separation 3.05 J/m², with a bare work function of 4.03 eV for Ti₅Si₄ and N–Si nearest across (its joined cell's furthest atom, of Si, moved 0.57 Å)", "in the same DFT with Ti₅Si₄ ending in Ti, Si₂ at 0.5 Å, Ti₂ at 1.1 Å, Si₂ at 1.8 Å, which ranks 0.38 J/m² behind: contact potential −0.89 eV and work of separation 2.63 J/m², with a bare work function of 4.41 eV for Ti₅Si₄ and N–Si nearest across (its joined cell's furthest atom, of Si, moved 0.95 Å)", "another pair of endings ties with the first, in this ranking or in the potential's alone, so its values could have come first"], "bonding": "shortest distance across 1.85 Å (N–Si, the film's atom first); contacts within 1.17 times their covalent radii and 0.7 Å of both atoms' shortest: N–Si 2.2 per nm² at 1.85 Å, N–Ti 6.7 per nm² at 1.90–2.13 Å, V–Si 2.2 per nm² at 2.70 Å, V–Ti 4.5 per nm² at 2.81–3.21 Å", "structure": {"cell_A": [[6.679, 0.0, 0.0], [0.0, 6.679, 0.0], [0.0, 0.0, 38.4]], "symbols": "Ti Si Si Ti Ti Si Si Ti Ti Ti Si Si Ti Ti Si Si Ti Ti Ti Si Si Ti Ti Si Si Ti Ti Ti Si Si Ti Ti Si Si Ti Ti V N V N V N V N V N V N V N V N V N V N V N V N V N V N V N V N V N V N V N V N V N V N V N V N V N V N V N V N V N V N", "substrate_atoms": 36, "positions_from_the_learned_potential_A": [[3.33, 1.01, 7.76], [5.16, 2.88, 7.68], [1.51, 5.89, 8.06], [6.63, 1.05, 8.52], [3.36, 4.35, 8.58], [1.94, 2.44, 9.23], [4.74, 6.33, 9.3], [6.65, 4.37, 9.58], [4.48, 2.19, 10.09], [2.34, 0.05, 10.53], [0.28, 2.02, 10.86], [4.31, 4.7, 10.99], [2.36, 3.32, 11.59], [5.69, 0.03, 11.64], [0.94, 5.3, 12.17], [3.65, 1.34, 12.36], [5.65, 3.32, 12.72], [1.14, 1.14, 13.11], [3.32, 5.65, 13.5], [1.37, 3.67, 13.9], [5.3, 0.96, 14.03], [6.67, 5.67, 14.49], [3.27, 2.3, 14.71], [4.71, 4.25, 15.17], [1.93, 0.22, 15.48], [0.05, 2.36, 15.67], [2.25, 4.47, 16.29], [4.37, 6.66, 16.32], [6.4, 4.84, 16.81], [2.32, 1.96, 17.09], [4.48, 3.19, 17.56], [1.39, 6.59, 18.36], [5.92, 1.18, 17.91], [2.89, 4.59, 18.96], [0.54, 3.29, 18.63], [5.22, 5.65, 18.86], [0.2, 3.05, 30.51], [2.21, 2.38, 30.72], [0.87, 5.06, 28.71], [0.2, 3.05, 28.64], [0.19, 3.05, 26.62], [0.86, 5.05, 26.62], [1.06, 5.13, 24.69], [0.28, 3.06, 24.61], [0.03, 2.94, 22.58], [0.84, 4.97, 22.68], [0.9, 5.14, 20.7], [0.25, 3.07, 20.6], [1.53, 0.38, 30.51], [3.54, 6.39, 30.72], [2.21, 2.38, 28.71], [1.54, 0.38, 28.64], [1.53, 0.38, 26.62], [2.2, 2.38, 26.62], [2.25, 2.19, 24.68], [1.45, 0.38, 24.57], [1.54, 0.28, 22.47], [2.19, 2.31, 22.59], [2.34, 2.2, 20.7], [1.47, 0.39, 20.41], [4.21, 1.72, 30.51], [6.21, 1.05, 30.72], [4.88, 3.72, 28.71], [4.21, 1.72, 28.64], [4.2, 1.71, 26.62], [4.87, 3.72, 26.62], [4.99, 3.53, 24.66], [4.17, 1.64, 24.59], [4.26, 1.76, 22.54], [4.83, 3.73, 22.65], [4.86, 3.51, 20.69], [4.17, 1.65, 20.49], [5.54, 5.72, 30.51], [0.87, 5.06, 30.72], [6.21, 1.05, 28.71], [5.55, 5.72, 28.64], [5.54, 5.72, 26.62], [6.2, 1.05, 26.62], [6.11, 1.2, 24.68], [5.55, 5.7, 24.66], [5.71, 5.77, 22.63], [6.22, 1.01, 22.58], [6.09, 1.19, 20.5], [5.5, 5.7, 20.73], [2.87, 4.39, 30.51], [4.88, 3.72, 30.72], [3.54, 6.39, 28.71], [2.87, 4.39, 28.64], [2.86, 4.39, 26.62], [3.53, 6.39, 26.62], [3.38, 6.29, 24.67], [2.92, 4.28, 24.65], [2.78, 4.54, 22.7], [3.56, 6.39, 22.66], [3.37, 6.47, 20.73], [2.86, 4.32, 20.78]], "relaxed_positions_A": [[3.33, 1.01, 7.76], [5.16, 2.88, 7.68], [1.51, 5.89, 8.06], [6.63, 1.05, 8.52], [3.36, 4.35, 8.58], [1.94, 2.44, 9.23], [4.74, 6.33, 9.3], [6.65, 4.37, 9.58], [4.48, 2.19, 10.09], [2.34, 0.05, 10.53], [0.28, 2.02, 10.86], [4.31, 4.7, 10.99], [2.36, 3.32, 11.59], [5.69, 0.03, 11.64], [0.94, 5.3, 12.17], [3.65, 1.34, 12.36], [5.65, 3.32, 12.72], [1.14, 1.14, 13.11], [3.32, 5.65, 13.5], [1.37, 3.67, 13.91], [5.29, 0.96, 14.03], [6.66, 5.66, 14.5], [3.26, 2.28, 14.73], [4.71, 4.23, 15.17], [1.92, 0.22, 15.49], [0.02, 2.37, 15.68], [2.24, 4.46, 16.3], [4.39, 6.66, 16.32], [6.39, 4.82, 16.83], [2.27, 1.94, 17.12], [4.45, 3.15, 17.56], [1.33, 6.55, 18.39], [5.88, 1.17, 17.96], [2.85, 4.54, 19.01], [0.5, 3.28, 18.66], [5.17, 5.62, 18.89], [0.15, 2.91, 30.58], [2.16, 2.24, 30.8], [0.82, 4.92, 28.79], [0.15, 2.91, 28.72], [0.14, 2.91, 26.7], [0.81, 4.91, 26.7], [1.02, 5.03, 24.76], [0.24, 2.96, 24.65], [0.05, 2.9, 22.57], [0.79, 4.88, 22.73], [0.92, 5.08, 20.75], [0.25, 3.02, 20.6], [1.48, 0.24, 30.58], [3.49, 6.25, 30.8], [2.16, 2.24, 28.79], [1.49, 0.24, 28.72], [1.48, 0.24, 26.7], [2.15, 2.24, 26.7], [2.1, 2.06, 24.76], [1.38, 0.26, 24.64], [1.5, 0.21, 22.54], [2.12, 2.2, 22.64], [2.26, 2.06, 20.73], [1.37, 0.33, 20.47], [4.16, 1.58, 30.58], [6.16, 0.91, 30.8], [4.83, 3.58, 28.79], [4.16, 1.58, 28.72], [4.15, 1.57, 26.7], [4.82, 3.58, 26.7], [4.98, 3.4, 24.75], [4.06, 1.53, 24.68], [4.22, 1.68, 22.63], [4.77, 3.61, 22.71], [4.87, 3.39, 20.72], [4.09, 1.5, 20.57], [5.49, 5.58, 30.58], [0.82, 4.92, 30.8], [6.16, 0.91, 28.79], [5.5, 5.58, 28.72], [5.49, 5.58, 26.7], [6.15, 0.91, 26.7], [6.03, 1.13, 24.75], [5.47, 5.56, 24.74], [5.59, 5.5, 22.68], [6.15, 0.88, 22.67], [6.01, 1.17, 20.66], [5.46, 5.58, 20.76], [2.82, 4.25, 30.58], [4.83, 3.58, 30.8], [3.49, 6.25, 28.79], [2.82, 4.25, 28.72], [2.81, 4.25, 26.7], [3.48, 6.25, 26.7], [3.32, 6.13, 24.73], [2.86, 4.14, 24.74], [2.71, 4.42, 22.81], [3.52, 6.3, 22.75], [3.28, 6.33, 20.84], [2.83, 4.22, 20.83]], "largest_force_eV_per_A": 0.08}, "run_times": ["structure search with the learned potential PET-MAD and D3 (96 atoms): 258 s on 16 vCPUs (AMD EPYC).", "r²SCAN+rVV10 relaxation of a slab in our DFT code, 7 runs (36 to 96 atoms): 49 to 1,354 s each on 16 vCPUs (AMD EPYC, Intel Xeon).", "r²SCAN+rVV10 single point of a slab in our DFT code, 7 runs (36 to 96 atoms): 34 to 279 s each on 16 vCPUs (Intel Xeon)."]}